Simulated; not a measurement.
{"formula": "Cu2AsTeSe2", "space_group": "Cmc2_1", "property": "band gap", "method": {"name": "HSE06, without phonons or spin–orbit coupling", "program": "dft", "known_error": "In our tests HSE06 closed several narrow gaps, of up to 0.3 eV, and an optical one of 0.75 eV. A zero can also be false where the real crystal has a lower symmetry."}, "notes": ["The calculation keeps the crystal's symmetry, so it could miss a gap that needs orbitals or charges to order, or atoms to pair."], "values": {"band_gap_eV": 0.0, "band_gap_with_spin_orbit_eV": null}, "structure": {"cell": {"a": 11.72, "b": 7.627, "c": 6.463}, "sites": [["Cu", "8b", 0.1826, 0.1489, 0], ["As", "4a", 0, 0.2979, 0.4562], ["Te", "4a", 0, 0.2861, 0.8599], ["Se", "8b", 0.1797, 0.1454, 0.3679]], "relaxed_in": "r²SCAN", "starting_structure": "a calculated one from the Alexandria database"}, "ground_state": {"method": "r²SCAN", "program": "dft", "energy_above_hull_meV_per_atom": 63, "band_gap_eV": 0.0, "band_gap_with_spin_orbit_eV": 0.0, "magnetic_order": "none"}, "notes_on_the_results": {"notes": ["HSE06 with spin–orbit coupling wasn't run, since so plain a metal would have no gap with it either."]}, "run_times": {"this_property": ["HSE06 single point with band energies (12 atoms, 64 k-points, bands at 6 k-points): 74 s on 16 vCPUs (Intel Xeon).", "HSE06 single point (12 atoms, 64 k-points): 26 s on 16 vCPUs (AMD EPYC).", "Together these used 27 vCPU-minutes."]}}